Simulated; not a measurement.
{"material": "CdS₀.₆₈₇₅Se₀.₀₆₂₅Te₀.₂₅/GaSb on GaSb(110)", "family": "junctions between semiconductors of different families", "design": {"substrate": "GaSb", "face": "110", "first": "CdS0.6875Se0.0625Te0.25", "second": "GaSb"}, "junction": "CdS₀.₆₈₇₅Se₀.₀₆₂₅Te₀.₂₅/GaSb on GaSb(110)", "substrate": "GaSb", "face": "110", "method": "VASP. Each layer is strained to the substrate's lattice and relaxed in r²SCAN+rVV10. Its band edges are HSE06's, plus the shift that spin–orbit coupling gives the valence edge in r²SCAN. A superlattice of the two, relaxed in r²SCAN, lines them up. An alloy's conduction edge is the centre of its lowest unfolded valley. Its valence edge comes from the centre of its cell's three top levels, split again by the standard three-band formula, with its parents' calculated splitting under this strain and the cell's own strength of spin–orbit coupling.", "check_against_measurements": {"summary": "Against 14 measured junctions between families, the barrier for holes missed by 0.38 eV on average and by up to 0.75. Ten have germanium or its tin alloy as one side, six of them from one laboratory, and all ten steps came out too large in size. Only two join a III–V to a II–VI, and both came out about 0.2 eV too small. The other two, with silicon and copper chloride, came out 0.6 eV too small, and silicon-rich layers were left out of these rules after that was seen. Ten were measured on (001), where the offset depends on the interface's make-up, and all were calculated on (110). Barriers for electrons missed by 0.34 on average, their changes were no better than predicting none, and the gaps weren't scored.", "properties": {"barrier for holes": {"bar": "missed, with values 0.38 eV off on average against a bar of 0.34, though its error in a change is 0.17 where predicting no change has 0.49", "least_change_taken_as_resolved": "0.65 eV"}}, "failed": {"barrier for electrons": "an error in a change of 0.34 eV, against a bar of 0.17 and 0.33 for predicting no change"}}, "limits": "The atoms are at rest and the interfaces abrupt. Each layer is taken as coherent and uniform, whether or not it could be grown so. This method's gaps are mostly too small, by up to about 0.3 eV in cubic III–V compounds, 0.5 in cubic II–VI ones and 0.9 in ZnO, so it can close a narrow gap that is really open. Real interfaces between families mix and dope each other, which is left out. Against the centre of the top levels in cells of 256 atoms, in r²SCAN without spin–orbit coupling, an alloy's valence edge was mostly within 0.04 eV, but up to 0.12 too low in alloys of very unlike anions, whose highest, partly localised level lay up to 0.18 above it. The small cell also mixes the valleys, so the conduction edge can lie 0.3 eV above the cell's lowest level, and is then uncertain by about 0.1.", "definition": "A barrier is the step in energy that a carrier meets in passing from the first layer into the second, as the mean of the superlattice's two interfaces. For electrons it is the second layer's conduction edge less the first's, and for holes the first layer's valence edge less the second's.", "barriers_eV": {"HSE06": {"electrons": 0.583, "holes": -1.253}, "HSE06 with spin–orbit coupling": {"electrons": 0.583, "holes": -1.358}}, "alignment_as_calculated": "of type II, with electrons in the first layer and holes in the second, whose edges lie 0.01 eV apart (within the method's error of touching), though its smaller barrier is near enough to zero for the method's error to change the type", "first_layer": {"material": "CdS0.6875Se0.0625Te0.25", "cell": "one special quasirandom structure of 32 atoms", "unstrained_a_by_Vegards_law_A": 6.045, "mean_strain_in_plane_percent": 1.06, "strain_along_growth_axis_percent": -1.17, "mean_tensile_stress_in_plane_GPa": 1.0, "mean_bond_lengths_A": {"Cd–S": 2.568, "Cd–Se": 2.669, "Cd–Te": 2.795}, "band_gap_eV": {"HSE06": 1.484, "HSE06 with spin–orbit coupling": 1.368}, "HSE06_valleys_above_conduction_edge_eV": {"Γ": [0.0], "L": [1.68, 1.68, 1.81, 1.81], "X": [2.26, 2.26, 2.17], "Δ": [2.37, 2.37, 2.3]}, "splitting_of_top_two_valence_bands_from_its_parents_under_this_strain_eV": 0.064, "small_cells_own_highest_level_above_the_valence_edge_eV": 0.123, "structure_before_relaxing": {"cell_A": [[8.639, 0.0, 0.0], [0.0, 12.218, 0.0], [0.0, 0.0, 8.495]], "symbols": ["Cd", "S", "Cd", "S", "Cd", "S", "Cd", "Te", "Cd", "S", "Cd", "S", "Cd", "S", "Cd", "Te", "Cd", "S", "Cd", "S", "Cd", "S", "Cd", "Se", "Cd", "Te", "Cd", "S", "Cd", "S", "Cd", "Te"], "positions_A": [[0.0, 0.0, 1.062], [0.0, 1.527, 3.186], [2.16, 3.054, 3.186], [2.16, 4.582, 1.062], [0.0, 0.0, 5.309], [0.0, 1.527, 7.433], [2.16, 3.054, 7.433], [2.16, 4.582, 5.309], [0.0, 6.109, 1.062], [0.0, 7.636, 3.186], [2.16, 9.164, 3.186], [2.16, 10.691, 1.062], [0.0, 6.109, 5.309], [0.0, 7.636, 7.433], [2.16, 9.164, 7.433], [2.16, 10.691, 5.309], [4.32, 0.0, 1.062], [4.32, 1.527, 3.186], [6.48, 3.054, 3.186], [6.48, 4.582, 1.062], [4.32, 0.0, 5.309], [4.32, 1.527, 7.433], [6.48, 3.054, 7.433], [6.48, 4.582, 5.309], [4.32, 6.109, 1.062], [4.32, 7.636, 3.186], [6.48, 9.164, 3.186], [6.48, 10.691, 1.062], [4.32, 6.109, 5.309], [4.32, 7.636, 7.433], [6.48, 9.164, 7.433], [6.48, 10.691, 5.309]]}, "structure_after_relaxing": {"cell_A": [[8.639, 0.0, 0.0], [0.0, 12.218, 0.0], [0.0, 0.0, 8.449]], "symbols": ["Cd", "S", "Cd", "S", "Cd", "S", "Cd", "Te", "Cd", "S", "Cd", "S", "Cd", "S", "Cd", "Te", "Cd", "S", "Cd", "S", "Cd", "S", "Cd", "Se", "Cd", "Te", "Cd", "S", "Cd", "S", "Cd", "Te"], "positions_A": [[-0.007, -0.041, 1.04], [-0.022, 1.575, 3.058], [2.162, 2.941, 3.003], [2.123, 4.552, 1.029], [-0.001, 0.323, 5.284], [-0.022, 1.569, 7.499], [2.152, 2.899, 7.546], [2.129, 4.547, 5.296], [-0.004, 6.008, 1.043], [-0.015, 7.603, 3.075], [2.002, 9.178, 3.019], [2.139, 10.752, 1.016], [-0.083, 6.283, 5.285], [-0.015, 7.621, 7.483], [2.158, 9.031, 7.544], [2.139, 10.753, 5.318], [4.327, -0.075, 1.056], [4.341, 1.571, 3.056], [6.478, 3.03, 3.082], [6.509, 4.555, 1.031], [4.321, 0.282, 5.268], [4.341, 1.56, 7.494], [6.49, 2.989, 7.47], [6.524, 4.536, 5.298], [4.314, 5.865, 0.938], [4.331, 7.628, 3.096], [6.635, 9.2, 3.006], [6.5, 10.76, 1.013], [4.419, 6.139, 5.447], [4.331, 7.622, 7.51], [6.477, 9.048, 7.557], [6.5, 10.751, 5.318]]}}, "second_layer": {"material": "GaSb", "cell": "four atoms", "unstrained_a_by_Vegards_law_A": 6.109, "mean_strain_in_plane_percent": 0.0, "strain_along_growth_axis_percent": 0.0, "mean_tensile_stress_in_plane_GPa": -0.1, "mean_bond_lengths_A": {"Ga–Sb": 2.645}, "band_gap_eV": {"HSE06": 0.815, "HSE06 with spin–orbit coupling": 0.593}, "HSE06_valleys_above_conduction_edge_eV": {"Γ": [-0.0], "L": [0.19, 0.19, 0.19, 0.19], "Δ": [0.55, 0.55, 0.55], "X": [0.6, 0.6, 0.6]}, "r2SCAN_splitting_of_top_two_valence_bands_eV": 0.0, "structure_before_relaxing": {"cell_A": [[4.32, 0.0, 0.0], [0.0, 6.109, 0.0], [0.0, 0.0, 4.32]], "symbols": ["Ga", "Sb", "Ga", "Sb"], "positions_A": [[0.0, 0.0, 1.08], [0.0, 1.527, 3.24], [2.16, 3.054, 3.24], [2.16, 4.582, 1.08]]}, "structure_after_relaxing": {"cell_A": [[4.32, 0.0, 0.0], [0.0, 6.109, 0.0], [0.0, 0.0, 4.32]], "symbols": ["Ga", "Sb", "Ga", "Sb"], "positions_A": [[0.0, 0.0, 1.08], [0.0, 1.527, 3.24], [2.16, 3.054, 3.24], [2.16, 4.582, 1.08]]}}, "superlattice_before_relaxing": {"cell_A": [[8.639, 0.0, 0.0], [0.0, 12.218, 0.0], [0.0, 0.0, 34.176]], "symbols": ["Cd", "S", "Cd", "S", "Cd", "S", "Cd", "Te", "Cd", "S", "Cd", "S", "Cd", "S", "Cd", "Te", "Cd", "S", "Cd", "S", "Cd", "S", "Cd", "Se", "Cd", "Te", "Cd", "S", "Cd", "S", "Cd", "Te", "Cd", "S", "Cd", "S", "Cd", "S", "Cd", "Te", "Cd", "S", "Cd", "S", "Cd", "S", "Cd", "Te", "Cd", "S", "Cd", "S", "Cd", "S", "Cd", "Se", "Cd", "Te", "Cd", "S", "Cd", "S", "Cd", "Te", "Ga", "Sb", "Ga", "Sb", "Ga", "Sb", "Ga", "Sb", "Ga", "Sb", "Ga", "Sb", "Ga", "Sb", "Ga", "Sb", "Ga", "Sb", "Ga", "Sb", "Ga", "Sb", "Ga", "Sb", "Ga", "Sb", "Ga", "Sb", "Ga", "Sb", "Ga", "Sb", "Ga", "Sb", "Ga", "Sb", "Ga", "Sb", "Ga", "Sb", "Ga", "Sb", "Ga", "Sb", "Ga", "Sb", "Ga", "Sb", "Ga", "Sb", "Ga", "Sb", "Ga", "Sb", "Ga", "Sb", "Ga", "Sb", "Ga", "Sb", "Ga", "Sb", "Ga", "Sb"], "positions_A": [[8.632, 12.177, 1.04], [8.618, 1.575, 3.058], [2.162, 2.941, 3.003], [2.123, 4.552, 1.029], [8.639, 0.323, 5.284], [8.617, 1.569, 7.499], [2.152, 2.899, 7.546], [2.129, 4.547, 5.296], [8.636, 6.008, 1.043], [8.625, 7.603, 3.075], [2.002, 9.178, 3.019], [2.139, 10.752, 1.016], [8.556, 6.283, 5.285], [8.625, 7.621, 7.483], [2.158, 9.031, 7.544], [2.139, 10.753, 5.318], [4.327, 12.143, 1.056], [4.341, 1.571, 3.056], [6.478, 3.03, 3.082], [6.509, 4.555, 1.031], [4.321, 0.282, 5.268], [4.341, 1.56, 7.494], [6.49, 2.989, 7.47], [6.524, 4.536, 5.298], [4.314, 5.865, 0.938], [4.331, 7.628, 3.096], [6.635, 9.2, 3.006], [6.5, 10.76, 1.013], [4.419, 6.139, 5.447], [4.331, 7.622, 7.51], [6.477, 9.048, 7.557], [6.5, 10.751, 5.318], [8.632, 12.177, 9.488], [8.618, 1.575, 11.507], [2.162, 2.941, 11.452], [2.123, 4.552, 9.478], [8.639, 0.323, 13.732], [8.617, 1.569, 15.948], [2.152, 2.899, 15.994], [2.129, 4.547, 13.744], [8.636, 6.008, 9.492], [8.625, 7.603, 11.524], [2.002, 9.178, 11.467], [2.139, 10.752, 9.464], [8.556, 6.283, 13.733], [8.625, 7.621, 15.931], [2.158, 9.031, 15.992], [2.139, 10.753, 13.767], [4.327, 12.143, 9.504], [4.341, 1.571, 11.504], [6.478, 3.03, 11.531], [6.509, 4.555, 9.479], [4.321, 0.282, 13.717], [4.341, 1.56, 15.943], [6.49, 2.989, 15.918], [6.524, 4.536, 13.747], [4.314, 5.865, 9.387], [4.331, 7.628, 11.545], [6.635, 9.2, 11.455], [6.5, 10.76, 9.462], [4.419, 6.139, 13.896], [4.331, 7.622, 15.959], [6.477, 9.048, 16.006], [6.5, 10.751, 13.767], [0.0, -0.0, 17.977], [0.0, 1.527, 20.137], [2.16, 3.054, 20.137], [2.16, 4.582, 17.977], [0.0, -0.0, 22.297], [0.0, 1.527, 24.457], [2.16, 3.054, 24.457], [2.16, 4.582, 22.297], [0.0, -0.0, 26.617], [0.0, 1.527, 28.776], [2.16, 3.054, 28.776], [2.16, 4.582, 26.617], [0.0, -0.0, 30.936], [0.0, 1.527, 33.096], [2.16, 3.054, 33.096], [2.16, 4.582, 30.936], [0.0, 6.109, 17.977], [0.0, 7.636, 20.137], [2.16, 9.164, 20.137], [2.16, 10.691, 17.977], [0.0, 6.109, 22.297], [0.0, 7.636, 24.457], [2.16, 9.164, 24.457], [2.16, 10.691, 22.297], [0.0, 6.109, 26.617], [0.0, 7.636, 28.776], [2.16, 9.164, 28.776], [2.16, 10.691, 26.617], [0.0, 6.109, 30.936], [0.0, 7.636, 33.096], [2.16, 9.164, 33.096], [2.16, 10.691, 30.936], [4.32, -0.0, 17.977], [4.32, 1.527, 20.137], [6.48, 3.054, 20.137], [6.48, 4.582, 17.977], [4.32, -0.0, 22.297], [4.32, 1.527, 24.457], [6.48, 3.054, 24.457], [6.48, 4.582, 22.297], [4.32, -0.0, 26.617], [4.32, 1.527, 28.776], [6.48, 3.054, 28.776], [6.48, 4.582, 26.617], [4.32, -0.0, 30.936], [4.32, 1.527, 33.096], [6.48, 3.054, 33.096], [6.48, 4.582, 30.936], [4.32, 6.109, 17.977], [4.32, 7.636, 20.137], [6.48, 9.164, 20.137], [6.48, 10.691, 17.977], [4.32, 6.109, 22.297], [4.32, 7.636, 24.457], [6.48, 9.164, 24.457], [6.48, 10.691, 22.297], [4.32, 6.109, 26.617], [4.32, 7.636, 28.776], [6.48, 9.164, 28.776], [6.48, 10.691, 26.617], [4.32, 6.109, 30.936], [4.32, 7.636, 33.096], [6.48, 9.164, 33.096], [6.48, 10.691, 30.936]]}, "superlattice_after_relaxing": {"cell_A": [[8.639, 0.0, 0.0], [0.0, 12.218, 0.0], [0.0, 0.0, 34.176]], "symbols": ["Cd", "S", "Cd", "S", "Cd", "S", "Cd", "Te", "Cd", "S", "Cd", "S", "Cd", "S", "Cd", "Te", "Cd", "S", "Cd", "S", "Cd", "S", "Cd", "Se", "Cd", "Te", "Cd", "S", "Cd", "S", "Cd", "Te", "Cd", "S", "Cd", "S", "Cd", "S", "Cd", "Te", "Cd", "S", "Cd", "S", "Cd", "S", "Cd", "Te", "Cd", "S", "Cd", "S", "Cd", "S", "Cd", "Se", "Cd", "Te", "Cd", "S", "Cd", "S", "Cd", "Te", "Ga", "Sb", "Ga", "Sb", "Ga", "Sb", "Ga", "Sb", "Ga", "Sb", "Ga", "Sb", "Ga", "Sb", "Ga", "Sb", "Ga", "Sb", "Ga", "Sb", "Ga", "Sb", "Ga", "Sb", "Ga", "Sb", "Ga", "Sb", "Ga", "Sb", "Ga", "Sb", "Ga", "Sb", "Ga", "Sb", "Ga", "Sb", "Ga", "Sb", "Ga", "Sb", "Ga", "Sb", "Ga", "Sb", "Ga", "Sb", "Ga", "Sb", "Ga", "Sb", "Ga", "Sb", "Ga", "Sb", "Ga", "Sb", "Ga", "Sb", "Ga", "Sb", "Ga", "Sb"], "positions_A": [[8.64, 12.082, 1.005], [8.62, 1.375, 3.1], [2.164, 2.724, 2.916], [2.13, 4.372, 0.928], [8.64, 0.095, 5.311], [8.62, 1.359, 7.507], [2.153, 2.703, 7.488], [2.131, 4.331, 5.225], [8.636, 5.907, 1.005], [8.621, 7.385, 3.123], [2.013, 8.921, 2.943], [2.14, 10.566, 0.962], [8.557, 6.06, 5.321], [8.626, 7.416, 7.491], [2.16, 8.829, 7.482], [2.141, 10.527, 5.241], [4.322, 12.039, 1.033], [4.342, 1.371, 3.106], [6.477, 2.815, 3.039], [6.51, 4.37, 0.965], [4.322, 0.058, 5.299], [4.34, 1.351, 7.5], [6.49, 2.781, 7.434], [6.522, 4.322, 5.262], [4.322, 5.771, 0.836], [4.34, 7.385, 3.116], [6.628, 8.961, 2.913], [6.503, 10.579, 0.931], [4.418, 5.917, 5.482], [4.331, 7.413, 7.527], [6.477, 8.848, 7.491], [6.501, 10.526, 5.236], [8.633, 11.962, 9.495], [8.619, 1.354, 11.517], [2.161, 2.721, 11.401], [2.127, 4.341, 9.438], [8.64, 0.115, 13.763], [8.62, 1.415, 15.994], [2.161, 2.814, 16.088], [2.122, 4.298, 13.711], [8.636, 5.797, 9.495], [8.624, 7.386, 11.529], [2.007, 8.955, 11.413], [2.14, 10.532, 9.419], [8.558, 6.03, 13.724], [8.623, 7.447, 15.915], [2.15, 8.91, 16.008], [2.129, 10.542, 13.705], [4.325, 11.928, 9.503], [4.339, 1.349, 11.503], [6.477, 2.803, 11.478], [6.506, 4.346, 9.446], [4.32, 0.044, 13.713], [4.338, 1.398, 15.94], [6.48, 2.903, 15.969], [6.525, 4.302, 13.692], [4.314, 5.674, 9.426], [4.33, 7.4, 11.613], [6.627, 8.976, 11.405], [6.498, 10.539, 9.418], [4.412, 5.869, 13.963], [4.331, 7.457, 15.993], [6.485, 8.935, 16.031], [6.51, 10.541, 13.712], [-0.007, 0.129, 17.967], [0.001, 1.736, 20.1], [2.154, 3.279, 20.214], [2.162, 4.755, 18.046], [-0.001, 0.218, 22.276], [-0.001, 1.743, 24.445], [2.159, 3.266, 24.51], [2.158, 4.797, 22.36], [-0.0, 0.216, 26.602], [-0.0, 1.738, 28.765], [2.159, 3.266, 28.829], [2.159, 4.791, 26.663], [-0.001, 0.204, 30.909], [0.004, 1.671, 33.081], [2.153, 3.183, 33.082], [2.166, 4.809, 30.985], [-0.004, 6.251, 17.957], [0.001, 7.863, 20.091], [2.157, 9.408, 20.199], [2.161, 10.843, 17.998], [-0.001, 6.326, 22.263], [-0.002, 7.847, 24.443], [2.159, 9.374, 24.506], [2.158, 10.912, 22.356], [-0.0, 6.319, 26.606], [-0.001, 7.844, 28.769], [2.16, 9.37, 28.825], [2.158, 10.904, 26.662], [-0.001, 6.335, 30.936], [0.003, 7.793, 33.132], [2.157, 9.318, 33.133], [2.163, 10.898, 30.993], [4.323, 0.142, 17.941], [4.314, 1.741, 20.088], [6.48, 3.269, 20.186], [6.474, 4.754, 18.016], [4.319, 0.218, 22.268], [4.32, 1.742, 24.443], [6.48, 3.27, 24.5], [6.48, 4.794, 22.338], [4.32, 0.213, 26.605], [4.32, 1.738, 28.77], [6.48, 3.268, 28.835], [6.48, 4.791, 26.662], [4.321, 0.218, 30.928], [4.318, 1.672, 33.12], [6.489, 3.175, 33.112], [6.474, 4.804, 31.003], [4.32, 6.26, 18.016], [4.317, 7.872, 20.126], [6.481, 9.397, 20.214], [6.474, 10.844, 18.027], [4.319, 6.322, 22.276], [4.32, 7.847, 24.444], [6.479, 9.375, 24.51], [6.48, 10.912, 22.362], [4.32, 6.314, 26.596], [4.321, 7.849, 28.741], [6.48, 9.371, 28.821], [6.481, 10.905, 26.662], [4.322, 6.355, 30.904], [4.319, 7.793, 33.098], [6.484, 9.311, 33.119], [6.477, 10.897, 30.986]]}, "run_times": ["r²SCAN+rVV10 relaxation of a strained layer in VASP, 2 runs (4 to 32 atoms): 118 to 3,662 s each on 16 vCPUs (AMD EPYC).", "r²SCAN and HSE06 levels of a strained layer in VASP, 2 runs (4 to 32 atoms): 167 to 2,979 s each on 16 vCPUs (AMD EPYC, Intel Xeon).", "r²SCAN levels of a strained layer, without and with spin–orbit coupling, in VASP, 2 runs (4 to 32 atoms): 142 to 836 s each on 16 vCPUs (AMD EPYC, Intel Xeon).", "r²SCAN relaxation of the superlattice in VASP, 2 runs (128 atoms): 3,386 to 4,858 s each on 60 vCPUs (AMD EPYC)."]}